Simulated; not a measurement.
{"material": "amorphous SiO₂/largely crystalline HfO₂ with an oxide layer of 75% Ba and 25% Ca", "family": "dipole layers between amorphous silica and largely crystalline hafnia", "design": {"dopant": "Ca", "codopant": "Ba", "share": 75}, "added_cations_1e14_per_cm2": {"Ba": 5.44, "Ca": 1.81}, "method": "Learned potentials made this structure. NEP89 quenched the two films, and PET-MAD relaxed them, and then, with every mass set to 25 u, melted the middle of the stack at 5000 K, held it at 3200 K for 4.5 ps, cooled it to 1400 K in 9 ps and then to 100 K, and relaxed it. r²SCAN at 500 eV (PAW, Γ point, dipole correction) then relaxed it for up to 12 steps, towards 0.12 eV/Å. Atoms tagged 0 stayed where the potentials put them, and those tagged 2 moved as one body. The undoped stacks' and crystalline oxides' values were calculated beforehand in the DFT code, with the same PAW files. A threshold shift is the vacuum step of a blank, which is the same stack with a layer of HfO₂, less this stack's.", "check_against_measurements": "This method missed its check: for six elements, differences between mean shifts were 0.32 V off, where 0.25 was allowed and predicting no change gives 0.44. That supports a large change's direction, and not its size. The other quantities are unchecked. No measured shift was compared for Ba. No measured shift was compared for Ca.", "limits": "There is no silicon channel, gate metal or fixed charge, and the layer was put at the interface by hand. The potentials have no explicit long-range electrostatics. PET-MAD's energies favour large dipoles more than r²SCAN's do, so it probably exaggerates differences between layers. The slab's free faces can set its gap. The melt's height is fixed by an assumed volume for each oxide, which the added thickness mostly repeats.", "note": "This is one small glass. Its step scatters from glass to glass by 0.6 to 1.2 V, depending on the layer, so only the mean of many is a prediction. A state's shares are as the DFT code divides it among the atoms, and another division would give other shares.", "zero_of_the_shifts": "The blank only adds HfO₂ to HfO₂, which should shift nothing, yet its vacuum step lies 0.26 ± 0.05 V from that of the stack with no layer, for an unknown cause. So the zero of these shifts is unsure by about that much, and those from the blank were mostly more negative than the measured ones.", "threshold_shift_of_all_cells_V": {"mean": -1.33, "standard_error": 0.085, "cells": 128, "mean_from_the_stack_with_no_layer": -1.065}, "r2SCAN": {"vacuum_step_hafnia_less_silica_eV": -0.003, "slab_gap_eV": 3.904, "highest_filled_state_shares": {"O": 0.92, "Si": 0.0, "Hf": 0.03, "Ba": 0.05, "Ca": 0.0}, "lowest_empty_state_shares": {"O": 0.72, "Si": 0.19, "Hf": 0.01, "Ba": 0.08, "Ca": 0.0}, "threshold_shift_V": -1.623, "largest_force_left_eV_per_angstrom": 0.078, "dopants": {"Ba": {"effective_coordination_number": 5.14, "oxygen_bond_angstrom": 2.663, "share_of_its_oxygens_on_Si": 0.57, "share_of_its_oxygens_on_Hf": 0.52}, "Ca": {"effective_coordination_number": 5.68, "oxygen_bond_angstrom": 2.291, "share_of_its_oxygens_on_Si": 0.17, "share_of_its_oxygens_on_Hf": 0.83}}, "Si_O_Si_bridges": 43, "oxygens_on_one_Si": 10, "O_O_bonds": 0}, "structure_from_the_learned_potentials": {"cell_angstrom": [10.5, 10.5, 30.0], "elements": "O Si O O O O O O O O O O O Si Si Si O O Si Si O O O O Si Si O Si Si O Si O Si O O O O Si O Si Si O O O Si O O O O O Si O O O O O O O Si O Si O Si O O Si Si Si Si O O O O Hf O O O Hf O O O Hf O O Hf O O Hf Hf O O Hf O O O O Hf O O O O Hf Hf O Hf O Hf Hf O Hf O O O Hf O O Hf O O Hf O O O Hf Hf O Hf O O O O Hf Hf O O Hf O O O O O Hf O O O O Ba Ba Ba Ba O Ba O O O O Ba O Ca Ca", "tags": "1001100011101111001100100000111001101100011111010110100111100001110011001211212221112211222111111221212222212112122211212211211122122112211122211111111111111111", "positions_angstrom": [[5.214, 9.187, 13.54], [8.002, 7.991, 6.364], [7.133, 3.147, 7.734], [7.938, 6.527, 9.827], [1.701, 3.676, 14.528], [8.863, 3.274, 5.827], [6.727, 7.056, 5.977], [1.797, 2.548, 8.813], [9.684, 6.553, 15.503], [0.171, 1.555, 15.356], [4.692, 6.934, 12.467], [3.029, 1.208, 6.899], [1.859, 7.451, 10.875], [5.442, 0.331, 13.73], [7.131, 0.62, 11.085], [1.95, 4.732, 15.847], [7.755, 9.486, 5.702], [6.931, 1.698, 5.478], [4.635, 5.416, 11.851], [4.183, 8.466, 12.518], [6.109, 5.636, 8.11], [7.339, 0.576, 7.838], [0.262, 0.334, 9.692], [2.779, 5.827, 8.715], [5.842, 5.8, 6.522], [6.678, 1.872, 8.605], [9.803, 2.257, 8.282], [6.895, 0.259, 6.279], [5.036, 9.196, 9.748], [9.416, 3.837, 14.51], [0.209, 3.108, 15.135], [10.271, 7.116, 8.495], [10.006, 3.238, 6.964], [0.664, 5.191, 10.389], [6.268, 0.884, 12.396], [5.298, 10.439, 6.281], [5.857, 5.349, 10.745], [9.978, 10.028, 10.852], [10.113, 4.796, 7.41], [2.876, 5.554, 7.115], [8.895, 7.682, 9.153], [7.138, 1.973, 10.15], [8.675, 0.301, 11.494], [6.398, 10.002, 10.154], [0.518, 7.242, 14.954], [0.52, 9.533, 11.996], [8.03, 8.326, 7.948], [3.193, 5.202, 11.126], [1.516, 6.285, 6.53], [4.744, 4.236, 12.881], [1.346, 8.138, 12.264], [4.183, 9.732, 8.447], [6.426, 0.553, 14.971], [0.881, 2.665, 6.315], [4.234, 6.1, 6.392], [0.679, 8.754, 15.427], [3.229, 4.561, 16.766], [4.13, 9.243, 11.089], [2.031, 5.929, 10.194], [3.01, 3.944, 6.922], [10.464, 6.344, 7.071], [6.355, 4.455, 5.707], [4.367, 0.51, 7.485], [0.21, 2.544, 10.977], [9.293, 8.676, 10.311], [6.33, 6.307, 9.537], [2.219, 2.569, 7.234], [7.271, 3.165, 6.122], [0.374, 1.982, 9.501], [5.483, 7.674, 9.522], [9.401, 7.14, 6.065], [5.075, 1.674, 8.387], [5.708, 2.08, 18.858], [9.129, 10.143, 24.094], [4.2, 9.287, 17.286], [1.893, 9.941, 18.725], [5.628, 8.679, 22.701], [0.342, 8.713, 19.384], [2.129, 0.902, 22.514], [2.13, 3.428, 22.703], [7.379, 0.936, 24.47], [7.465, 8.467, 18.865], [7.362, 4.751, 20.421], [9.291, 7.388, 18.815], [7.378, 7.561, 22.991], [3.877, 6.187, 24.462], [3.822, 10.131, 20.419], [4.02, 3.25, 18.309], [2.129, 10.144, 24.096], [3.88, 8.995, 24.522], [9.127, 0.897, 22.512], [5.502, 0.923, 20.491], [7.386, 1.83, 20.878], [5.675, 4.604, 18.473], [2.286, 2.228, 18.739], [7.397, 7.312, 20.724], [7.405, 3.38, 18.802], [3.879, 0.937, 24.466], [2.129, 8.678, 22.704], [0.44, 10.141, 20.767], [5.63, 6.154, 22.509], [2.121, 6.037, 20.432], [3.879, 2.312, 22.995], [9.129, 3.422, 22.706], [5.629, 4.896, 24.091], [7.376, 3.747, 24.521], [3.877, 7.563, 22.993], [9.077, 5.95, 20.236], [7.378, 8.995, 24.518], [3.736, 8.645, 19.088], [3.855, 2.113, 20.881], [0.38, 3.744, 24.521], [2.07, 7.401, 18.926], [5.63, 10.146, 24.094], [9.13, 8.674, 22.703], [0.376, 6.185, 24.471], [9.265, 0.92, 20.41], [3.904, 7.276, 20.852], [9.132, 6.146, 22.51], [2.126, 0.893, 20.309], [2.123, 6.151, 22.512], [3.879, 3.746, 24.521], [3.622, 4.84, 19.907], [8.598, 4.95, 16.221], [0.378, 7.557, 22.996], [6.968, 5.569, 15.494], [5.541, 5.865, 20.162], [7.216, 8.848, 16.957], [0.379, 8.994, 24.522], [7.378, 6.188, 24.462], [9.042, 9.85, 19.115], [2.128, 4.895, 24.094], [7.378, 2.31, 22.996], [0.349, 7.409, 20.919], [0.422, 4.998, 20.181], [0.379, 2.309, 22.995], [5.629, 3.429, 22.7], [6.257, 9.952, 19.406], [9.026, 2.121, 18.858], [0.407, 2.123, 20.824], [5.631, 0.903, 22.514], [9.129, 4.894, 24.095], [0.377, 0.934, 24.466], [4.279, 2.052, 16.76], [4.036, 1.083, 13.778], [5.517, 7.344, 18.779], [5.693, 3.292, 15.05], [5.226, 7.214, 16.075], [2.733, 2.611, 12.161], [9.312, 4.578, 11.742], [8.822, 4.899, 18.325], [8.917, 10.042, 15.449], [2.685, 8.552, 13.112], [1.815, 6.268, 15.366], [7.628, 3.198, 16.781], [0.481, 7.169, 13.249], [2.41, 0.314, 16.162], [0.533, 4.084, 16.531], [5.836, 0.364, 17.198], [0.327, 3.363, 18.755]]}, "structure_after_r2SCAN": {"cell_angstrom": [10.5, 10.5, 30.0], "elements": "O Si O O O O O O O O O O O Si Si Si O O Si Si O O O O Si Si O Si Si O Si O Si O O O O Si O Si Si O O O Si O O O O O Si O O O O O O O Si O Si O Si O O Si Si Si Si O O O O Hf O O O Hf O O O Hf O O Hf O O Hf Hf O O Hf O O O O Hf O O O O Hf Hf O Hf O Hf Hf O Hf O O O Hf O O Hf O O Hf O O O Hf Hf O Hf O O O O Hf Hf O O Hf O O O O O Hf O O O O Ba Ba Ba Ba O Ba O O O O Ba O Ca Ca", "tags": "1001100011101111001100100000111001101100011111010110100111100001110011001211212221112211222111111221212222212112122211212211211122122112211122211111111111111111", "positions_angstrom": [[5.26, 9.148, 13.446], [8.002, 7.991, 6.364], [7.133, 3.147, 7.734], [7.935, 6.531, 9.819], [1.722, 3.783, 14.266], [8.863, 3.274, 5.827], [6.727, 7.056, 5.977], [1.797, 2.548, 8.813], [9.654, 6.259, 15.34], [0.394, 1.489, 14.982], [4.643, 6.913, 12.444], [3.029, 1.208, 6.899], [1.859, 7.421, 10.889], [5.47, 0.292, 13.64], [7.159, 0.615, 11.046], [1.955, 4.697, 15.703], [7.755, 9.486, 5.702], [6.931, 1.698, 5.478], [4.611, 5.393, 11.829], [4.166, 8.459, 12.478], [6.109, 5.636, 8.11], [7.339, 0.576, 7.838], [0.289, 0.322, 9.65], [2.779, 5.827, 8.715], [5.842, 5.8, 6.522], [6.678, 1.872, 8.605], [9.803, 2.257, 8.282], [6.895, 0.259, 6.279], [5.041, 9.192, 9.738], [9.445, 3.652, 14.281], [0.315, 3.047, 14.86], [10.271, 7.116, 8.495], [10.006, 3.238, 6.964], [0.645, 5.174, 10.335], [6.292, 0.887, 12.338], [5.298, 10.439, 6.281], [5.838, 5.35, 10.729], [10.01, 10.026, 10.826], [10.113, 4.796, 7.41], [2.876, 5.554, 7.115], [8.895, 7.682, 9.153], [7.14, 1.988, 10.136], [8.703, 0.312, 11.415], [6.402, 10.004, 10.119], [0.398, 7.161, 14.95], [0.564, 9.542, 11.954], [8.03, 8.326, 7.948], [3.178, 5.165, 11.096], [1.516, 6.285, 6.53], [4.735, 4.216, 12.852], [1.341, 8.131, 12.266], [4.183, 9.732, 8.447], [6.419, 0.533, 14.889], [0.881, 2.665, 6.315], [4.234, 6.1, 6.392], [0.406, 8.632, 15.559], [3.233, 4.378, 16.579], [4.103, 9.229, 11.05], [2.015, 5.908, 10.192], [3.01, 3.944, 6.922], [10.464, 6.344, 7.071], [6.355, 4.455, 5.707], [4.367, 0.51, 7.485], [0.212, 2.52, 10.968], [9.313, 8.668, 10.305], [6.329, 6.308, 9.538], [2.219, 2.569, 7.234], [7.271, 3.165, 6.122], [0.376, 1.972, 9.494], [5.495, 7.678, 9.496], [9.401, 7.14, 6.065], [5.075, 1.674, 8.387], [5.66, 1.749, 18.521], [9.054, 9.865, 23.723], [4.127, 8.954, 16.939], [1.854, 9.604, 18.379], [5.553, 8.401, 22.33], [0.271, 8.374, 18.951], [2.054, 0.624, 22.143], [2.054, 3.15, 22.332], [7.304, 0.658, 24.099], [7.399, 8.134, 18.483], [7.302, 4.462, 20.145], [9.196, 7.041, 18.454], [7.303, 7.283, 22.62], [3.802, 5.909, 24.091], [3.801, 9.844, 19.984], [3.92, 2.903, 18.178], [2.054, 9.866, 23.724], [3.805, 8.717, 24.151], [9.052, 0.619, 22.14], [5.456, 0.602, 20.144], [7.345, 1.611, 20.484], [5.633, 4.248, 18.221], [2.126, 1.917, 18.443], [7.317, 7.02, 20.378], [7.341, 3.05, 18.569], [3.804, 0.659, 24.095], [2.054, 8.4, 22.332], [0.352, 9.804, 20.36], [5.554, 5.876, 22.138], [2.034, 5.739, 20.085], [3.804, 2.034, 22.624], [9.054, 3.144, 22.335], [5.554, 4.618, 23.72], [7.301, 3.469, 24.15], [3.802, 7.285, 22.621], [9.019, 5.652, 19.932], [7.303, 8.717, 24.146], [3.616, 8.298, 18.714], [3.799, 1.842, 20.448], [0.305, 3.466, 24.15], [1.974, 7.044, 18.526], [5.555, 9.868, 23.723], [9.055, 8.396, 22.332], [0.301, 5.907, 24.1], [9.19, 0.56, 20.032], [3.814, 7.009, 20.479], [9.057, 5.868, 22.139], [2.038, 0.556, 19.943], [2.048, 5.873, 22.141], [3.804, 3.468, 24.149], [3.556, 4.557, 19.62], [8.586, 4.661, 16.017], [0.303, 7.279, 22.625], [6.972, 5.326, 15.312], [5.495, 5.588, 19.84], [7.107, 8.628, 16.624], [0.304, 8.716, 24.151], [7.303, 5.91, 24.091], [9.033, 9.531, 18.624], [2.053, 4.617, 23.723], [7.302, 2.031, 22.625], [0.274, 7.121, 20.537], [0.357, 4.68, 19.906], [0.304, 2.031, 22.624], [5.554, 3.151, 22.329], [6.377, 9.694, 19.138], [8.972, 1.698, 18.424], [0.285, 1.789, 20.462], [5.556, 0.625, 22.142], [9.054, 4.616, 23.723], [0.302, 0.656, 24.095], [4.089, 1.752, 16.582], [4.037, 0.991, 13.636], [5.471, 7.048, 18.428], [5.515, 3.183, 15.059], [5.27, 7.058, 15.64], [2.76, 2.563, 12.071], [9.299, 4.545, 11.754], [8.802, 4.526, 18.103], [8.898, 10.502, 15.959], [2.683, 8.565, 13.116], [1.778, 6.266, 15.35], [7.631, 2.881, 16.508], [0.46, 7.191, 13.241], [2.364, -0.007, 15.798], [0.56, 3.932, 16.311], [5.669, 0.053, 16.952], [0.225, 3.057, 18.474]]}, "run_times": ["melt and quench of 2 cells with the learned potential PET-MAD, 64 runs (160 atoms): 2,040 to 4,809 s each on 4 vCPUs (AMD EPYC, Intel Xeon).", "r²SCAN relaxation, 128 runs (160 atoms): 93 to 1,182 s each on 16 vCPUs (AMD EPYC, Intel Xeon).", "HSE06 single point, 4 runs (160 atoms): 399 to 710 s each on 16 vCPUs (AMD EPYC, Intel Xeon)."]}